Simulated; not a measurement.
{"formula": "Ti5Zn2Al", "space_group": "I4/mmm", "property": "phonon-limited electrical resistivity", "method": {"name": "An attempt at harmonic phonons and their coupling to each spin's electrons by linear response in PBEsol, without spin–orbit coupling", "program": "dft", "known_error": "It leaves out magnons and disorder of the spins, and in our tests it gave 0.24 to 0.79 times the measured resistivities of seven magnets that are ordered at 300 K, and Fe's current a polarisation of 21%, against 77% measured in a film (arXiv:2412.20531)."}, "notes": ["It's in PBEsol since we don't run r²SCAN's linear response on magnets.", "The remaining notes are on the crystal's structure and ground state.", "r²SCAN can give a metal moments that are too large, or that the real one lacks, and can choose the wrong order."], "caution": "The crystal's structure or ground state is in some doubt; see the notes after the results.", "values": {"resistivity_300K_microohm_cm": null}, "structure": {"cell": {"a": 4, "c": 16.051}, "sites": [["Ti", "2a", 0, 0, 0], ["Ti", "8g", 0, 0.5, 0.1286], ["Zn", "4e", 0, 0, 0.2502], ["Al", "2b", 0, 0, 0.5]], "relaxed_in": "r²SCAN", "starting_structure": "a calculated one from the Alexandria database"}, "ground_state": {"method": "r²SCAN", "program": "dft", "energy_above_hull_meV_per_atom": 13, "magnetic_order": "ferrimagnetic", "kind_of_order_is_decided_in_this_method": false}, "notes_on_the_results": {"notes": ["No value is given. PBEsol loses its moments, so the response would be of another state than the ground state's. Either state may be the real one.", "The remaining notes are on the crystal's structure and ground state.", "The magnetic order is undecided, since the lowest states are too close to rank with confidence."]}, "run_times": {"this_property": ["PBEsol single point, 3 runs (8 atoms): from 4 s (64 k-points, spin-polarised) to 31 s (800 k-points, spin-polarised) on 4 vCPUs, summing to 50 s.", "PBEsol relaxation (8 atoms, 400 k-points, 6 steps): 16 s on 4 vCPUs (Intel Xeon).", "Together these used 4.4 vCPU-minutes."]}}